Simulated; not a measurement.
{"formula": "TiIr4Zn2Ga", "space_group": "P4/mmm", "property": "relaxed structure and formation energy", "method": {"name": "r²SCAN", "program": "our DFT code", "known_error": "On alloys and other crystals with few anions or none in our tests, it missed measured formation enthalpies by 0.05 eV per atom and volumes by 1.5% on average. Its competing phases and elements may have used one too. Put on one zero, their energies agreed within 0.13 meV per atom in nine of ten, but about one magnetic run in fifty ended in another state."}, "notes": ["A learned potential took the relaxation's first steps, and DFT finished it. No distortion of lower symmetry was looked for, except any that an order of spins or orbitals brings, so the crystal may be unstable against one.", "The values with spin–orbit coupling rest on a further run, with no atom moved. All the others leave it out. In our tests on six compounds, our DFT code and VASP differed by 0.01 eV per atom on average in the coupling's effect on the formation energy.", "The hull is built from a list of measured and predicted phases of these elements, in the same method. Most of those were relaxed by a learned potential and then loosely by DFT, which in a few left the potential's cell as it was.", "In our tests the cohesive energies of 22 transition metals missed by 0.4 eV per atom on average, and a compound carries its elements' errors in proportion.", "The states at the Fermi level are averaged over about 0.1 eV.", "A label such as Zn1 counts that element's sites, in the structure's order.", "Our list of phases has no other structure of this formula, so none was compared."], "values": {"formation_energy_eV_per_atom": -0.62, "energy_above_hull_meV_per_atom": 0, "cohesive_energy_eV_per_atom": 5.49, "band_gap_eV": 0.0, "states_at_fermi_level_per_eV_per_atom": 0.18, "unenhanced_sommerfeld_coefficient_mJ_per_K2_per_mol_of_atoms": 0.42, "density_g_per_cm3": 15.28, "volume_Å3_per_atom": 13.82, "magnetic_order": "none", "formation_energy_with_spin_orbit_eV_per_atom": -0.594, "band_gap_with_spin_orbit_eV": 0.0, "states_at_fermi_level_with_spin_orbit_per_eV_per_atom": 0.18, "dimensions_of_bonding": 3, "is_polar": false, "nearest_neighbours_Å": {"Ir–Ga": 2.61, "Ir–Zn": 2.61, "Ti–Ir": 2.63}, "neighbours": {"Ti": "8 Ir at 2.63 Å and 6 Zn (4 at 3.01 and 2 at 3.04 Å)", "Ir": "4 Zn (2 at 2.61 and 2 at 2.63 Å), 2 Ga at 2.61 Å, 2 Ti at 2.63 Å and 6 Ir (1 at 2.99, 4 at 3.01 and 1 at 3.09 Å)", "Zn1": "8 Ir at 2.61 Å, 4 Ga at 3.01 Å and 2 Ti at 3.04 Å", "Zn2": "8 Ir at 2.63 Å, 4 Ti at 3.01 Å and 2 Ga at 3.04 Å", "Ga": "8 Ir at 2.61 Å and 6 Zn (4 at 3.01 and 2 at 3.04 Å)"}, "lowest_mixture_of_other_formulas": [{"formula": "Ir2ZnGa", "space_group": "Fm-3m", "share_of_atoms": 0.5, "formation_energy_eV_per_atom": -0.406, "structure_is_from": "the Materials Project"}, {"formula": "TiIr2Zn", "space_group": "Fm-3m", "share_of_atoms": 0.5, "formation_energy_eV_per_atom": -0.801, "structure_is_from": "the Materials Project"}], "energy_above_that_mixture_meV_per_atom": -17}, "structure": {"cell": {"a": 4.264, "c": 6.082}, "sites": [["Ti", "1a", 0, 0, 0], ["Ir", "4i", 0, 0.5, 0.2538], ["Zn", "1b", 0, 0, 0.5], ["Zn", "1c", 0.5, 0.5, 0], ["Ga", "1d", 0.5, 0.5, 0.5]], "relaxed_in": "r²SCAN", "before_relaxation": {"source": "a calculated one from the Open Quantum Materials Database", "space_group": "P4/mmm", "cell": {"a": 4.297, "c": 6.136}, "sites": [["Ti", "1a", 0, 0, 0], ["Ir", "4i", 0, 0.5, 0.2528], ["Zn", "1b", 0, 0, 0.5], ["Zn", "1c", 0.5, 0.5, 0], ["Ga", "1d", 0.5, 0.5, 0.5]]}}, "notes_on_the_results": {"notes": ["The formation energy is relative to ω-Ti (lower in r²SCAN than its usual form), fcc Ir, hcp Zn and α-Ga.", "The relaxed crystal is itself among the listed phases, one from OQMD.", "No lower state came from starting with parallel spins."]}, "run_times": {"relaxation_and_ground_state": ["The learned potential PET-MAD, first guess at the structure, which DFT may not use (8 atoms): 16 s on 4 vCPUs (AMD EPYC).", "Our DFT code, r²SCAN single point, 5 runs (8 atoms): from 9 s (256 k-points, light settings) to 13 s (768 k-points) on 4 vCPUs (AMD EPYC), summing to 57 s.", "Our DFT code, r²SCAN relaxation (8 atoms, 360 k-points, 4 steps): 16 s on 4 vCPUs (AMD EPYC).", "Our DFT code, r²SCAN relaxation (8 atoms, 768 k-points, 4 steps): 10 s on 16 vCPUs (AMD EPYC).", "Our DFT code, r²SCAN single point with band energies (8 atoms, 392 k-points, bands at 193 k-points): 20 s on 4 vCPUs (AMD EPYC).", "Our DFT code, r²SCAN single point with density of states (8 atoms, 245 k-points, 1,960-point k-mesh for the density of states): 11 s on 4 vCPUs (AMD EPYC).", "Our DFT code, r²SCAN+SOC single point with density of states (8 atoms, 245 k-points, 1,960-point k-mesh for the density of states): 19 s on 16 vCPUs (AMD EPYC).", "Together these used 16 vCPU-minutes."]}}